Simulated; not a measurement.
{"formula": "Zr3Mn2Ag", "space_group": "P4/mmm", "property": "relaxed structure and formation energy", "method": {"name": "r²SCAN", "program": "dft", "known_error": "On magnetic metals in our tests, it missed measured formation enthalpies by 0.08 eV per atom and volumes by 2% on average. Its competing phases and elements may have used any of our builds. Put on one zero, their energies agreed within 0.13 meV per atom in nine of ten, but about one magnetic run in fifty ended in another state."}, "notes": ["A learned potential took the relaxation's first steps, and DFT finished it. No distortion of lower symmetry was looked for, except any that an order of spins or orbitals brings, so the crystal may be unstable against one.", "The hull is built from a list of measured and predicted phases of these elements, in the same method. Most of those were relaxed by a learned potential and then loosely by DFT, which in a few left the potential's cell as it was.", "In our tests the cohesive energies of 22 transition metals missed by 0.4 eV per atom on average, and a compound carries its elements' errors in proportion.", "The states at the Fermi level are averaged over about 0.1 eV.", "A label such as Zr1 counts that element's sites, in the structure's order.", "The formation energy is relative to ω-Zr (lower in r²SCAN than its usual form), antiferromagnetic δ-Mn (lower in r²SCAN than its usual form) and fcc Ag.", "Our list of phases has no other structure of this formula, so none was compared.", "r²SCAN can give a metal moments that are too large, or that the real one lacks, and can choose the wrong order.", "r²SCAN's large moments on Mn made several metals' volumes over 5% too large in our tests."], "caution": "Some of these results are doubtful; see the notes after them.", "structure": {"cell": {"a": 3.11, "c": 11.988}, "sites": [["Zr", "1a", 0, 0, 0], ["Zr", "2g", 0, 0, 0.3234], ["Mn", "2h", 0.5, 0.5, 0.1652], ["Ag", "1d", 0.5, 0.5, 0.5]], "relaxed_in": "r²SCAN", "before_relaxation": {"source": "a guess, made by putting other elements into a known structure and scaling its cell", "space_group": "P4/mmm", "cell": {"a": 3.224, "c": 10.15}, "sites": [["Zr", "1a", 0, 0, 0], ["Zr", "2g", 0, 0, 0.3094], ["Mn", "2h", 0.5, 0.5, 0.1629], ["Ag", "1d", 0.5, 0.5, 0.5]]}}, "values": {"formation_energy_eV_per_atom": -0.043, "energy_above_hull_meV_per_atom": 91, "cohesive_energy_eV_per_atom": 4.44, "band_gap_eV": 0.0, "states_at_fermi_level_per_eV_per_atom": 0.73, "unenhanced_sommerfeld_coefficient_mJ_per_K2_per_mol_of_atoms": 1.71, "density_g_per_cm3": 7.04, "volume_Å3_per_atom": 19.33, "magnetic_order": "ferrimagnetic", "kind_of_order_is_decided_in_this_method": false, "net_moment_μB_per_formula_unit": 4.85, "dimensions_of_bonding": 3, "is_polar": false, "nearest_neighbours_Å": {"Zr–Mn": 2.9, "Zr–Ag": 3.05}, "neighbours": {"Zr1": "8 Mn at 2.96 Å and 4 Zr at 3.11 Å [cuboctahedron]", "Zr2": "4 Mn at 2.90 Å, 4 Ag at 3.05 Å and 4 Zr at 3.11 Å [cuboctahedron]", "Mn": "8 Zr (4 at 2.90 and 4 at 2.96 Å) and 4 Mn at 3.11 Å [cuboctahedron]", "Ag": "8 Zr at 3.05 Å and 4 Ag at 3.11 Å [cuboctahedron]"}, "lowest_mixture_of_other_formulas": [{"formula": "Zr2Ag", "space_group": "I4/mmm", "share_of_atoms": 0.5, "formation_energy_eV_per_atom": -0.097, "structure_is_from": "the Materials Project"}, {"formula": "ZrMn2", "space_group": "P6_3/mmc", "share_of_atoms": 0.5, "formation_energy_eV_per_atom": -0.171, "structure_is_from": "the Materials Project"}], "energy_above_that_mixture_meV_per_atom": 91}, "notes_on_the_results": {"notes": ["The crystal's relaxation moved far from the starting structure.", "The magnetic order is undecided, since the lowest states are too close to rank with confidence."]}, "run_times": {"relaxation_and_ground_state": ["The learned potential PET-OMat, first guess at the structure, which DFT may not use (6 atoms): 9 s on 4 vCPUs (AMD EPYC).", "r²SCAN single point, 4 runs (6 atoms, spin-polarised): from 14 s (100 k-points) to 46 s (392 k-points, light settings) on 4 vCPUs (AMD EPYC), summing to 2.0 min.", "r²SCAN relaxation, 7 runs (spin-polarised): from 13 s (6 atoms, 324 k-points, 5 steps) to 81 s (24 atoms, 112 k-points, 6 steps) on 16 vCPUs (AMD EPYC), summing to 3.3 min.", "r²SCAN single point, 16 runs (spin-polarised): from 14 s (6 atoms, 392 k-points, light settings) to 29 s (12 atoms, 200 k-points, light settings) on 4 vCPUs (AMD EPYC), summing to 6.0 min.", "r²SCAN single point, 9 runs (spin-polarised): from 11 s (12 atoms, 200 k-points, light settings) to 53 s (24 atoms, 192 k-points) on 16 vCPUs (AMD EPYC), summing to 3.3 min.", "r²SCAN single point with band energies (6 atoms, 784 k-points, bands at 196 k-points, spin-polarised): 17 s on 16 vCPUs (AMD EPYC).", "Together these used 2.4 vCPU-hours."]}}